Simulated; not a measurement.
{"series": "Atoms on a site of W, beside O on a site of Se, in monolayer WSe₂", "what_changes": "what is put in", "about": "These values are gathered from the members' own records, and the series may have further members that aren't given here. A pair of members is compared in the methods that have both. The methods disagree on it if two put it in opposite orders, each by more than any stated margin, and it's otherwise too close to tell if one is within that margin. Signs are counted likewise. A percentage is null where the mean size is within the margin. Agreement between methods doesn't show that they're right.", "quantities": [{"quantity": "the neutral defect's formation energy, with every element from its own phase, in eV", "methods_and_checks": ["Plane-wave DFT, of single defects or pairs in free-standing monolayers, in cells of 72 to 252 sites at Γ, with no spin–orbit coupling. Each charge's lowest shape and spin was searched for, and charged cells are corrected to a lone defect. HSE06, r²SCAN+rVV10 and rev-vdW-DF2 are relaxed on their own lattices. The screened hybrid, whose exact exchange follows the sheet's screening, is a single point on HSE06's structure. X_Y is X on a site of Y, v a vacancy, ad an adatom and i an interstitial. The levels missed their lab check, by about 15% of the gap against 12 that were measured on substrates, and ordered those no better than chance. HSE06's type of doping was right in 24 of 26 cases. No formation energy was checked against a measurement."], "members": [{"member": "v_W–O_Se", "HSE06": 4.22, "r²SCAN+rVV10": 3.31, "rev-vdW-DF2": 2.98}, {"member": "Al_W–O_Se", "HSE06": 0.79, "r²SCAN+rVV10": 0.19, "rev-vdW-DF2": 0.23}, {"member": "Si_W–O_Se", "HSE06": 2.0, "r²SCAN+rVV10": 1.41, "rev-vdW-DF2": 1.35}, {"member": "Sc_W–O_Se", "HSE06": -2.31, "r²SCAN+rVV10": -3.0, "rev-vdW-DF2": -2.85}, {"member": "Ti_W–O_Se", "HSE06": -2.4, "r²SCAN+rVV10": -2.99, "rev-vdW-DF2": -2.87}, {"member": "V_W–O_Se", "note": "Its reservoir is a metal that HSE06 suits poorly.", "HSE06": -1.75, "r²SCAN+rVV10": -2.2, "rev-vdW-DF2": -2.13}, {"member": "Cr_W–O_Se", "note": "Its reservoir is a metal that HSE06 suits poorly.", "HSE06": -0.15, "r²SCAN+rVV10": -1.08, "rev-vdW-DF2": -1.37}, {"member": "Mn_W–O_Se", "note": "Its reservoir is a metal that HSE06 suits poorly.", "HSE06": 0.42, "r²SCAN+rVV10": -0.43, "rev-vdW-DF2": -0.44}, {"member": "Fe_W–O_Se", "note": "Its reservoir is a metal that HSE06 suits poorly.", "HSE06": 1.14, "r²SCAN+rVV10": 0.75, "rev-vdW-DF2": 0.51}, {"member": "Co_W–O_Se", "note": "Its reservoir is a metal that HSE06 suits poorly. At the charge 0, r²SCAN+rVV10 has another shape or spin than HSE06, and rev-vdW-DF2 starts from that.", "HSE06": 1.68, "r²SCAN+rVV10": 1.14, "rev-vdW-DF2": 0.84}, {"member": "Ni_W–O_Se", "note": "Its reservoir is a metal that HSE06 suits poorly.", "HSE06": 2.04, "r²SCAN+rVV10": 1.39, "rev-vdW-DF2": 1.23}, {"member": "Cu_W–O_Se", "HSE06": 3.2, "r²SCAN+rVV10": 2.5, "rev-vdW-DF2": 2.41}, {"member": "Zn_W–O_Se", "HSE06": 2.63, "r²SCAN+rVV10": 1.92, "rev-vdW-DF2": 1.86}, {"member": "Zr_W–O_Se", "HSE06": -2.86, "r²SCAN+rVV10": -3.43, "rev-vdW-DF2": -3.26}, {"member": "Nb_W–O_Se", "note": "In rev-vdW-DF2 a carrier spreads over the cell, unlike in HSE06.", "HSE06": -2.49, "r²SCAN+rVV10": -2.93, "rev-vdW-DF2": -2.8}, {"member": "Mo_W–O_Se", "HSE06": -1.68, "r²SCAN+rVV10": -2.14, "rev-vdW-DF2": -2.16}, {"member": "Ru_W–O_Se", "note": "Its reservoir is a metal that HSE06 suits poorly. At the charge 0, r²SCAN+rVV10 has another shape or spin than HSE06, and rev-vdW-DF2 starts from that.", "HSE06": 0.65, "r²SCAN+rVV10": 0.41, "rev-vdW-DF2": 0.32}, {"member": "Pd_W–O_Se", "note": "Its reservoir is a metal that HSE06 suits poorly. At the charge 0, r²SCAN+rVV10 has another shape or spin than HSE06, and rev-vdW-DF2 starts from that.", "HSE06": 2.01, "r²SCAN+rVV10": 1.54, "rev-vdW-DF2": 1.35}, {"member": "Sn_W–O_Se", "HSE06": 2.92, "r²SCAN+rVV10": 2.16, "rev-vdW-DF2": 2.09}, {"member": "Sb_W–O_Se", "HSE06": 3.31, "r²SCAN+rVV10": 2.57, "rev-vdW-DF2": 2.32}, {"member": "Hf_W–O_Se", "HSE06": -2.67, "r²SCAN+rVV10": -3.26, "rev-vdW-DF2": -3.07}, {"member": "Ta_W–O_Se", "HSE06": -2.38, "r²SCAN+rVV10": -2.78, "rev-vdW-DF2": -2.67}, {"member": "Re_W–O_Se", "note": "Its reservoir is a metal that HSE06 suits poorly.", "HSE06": 0.27, "r²SCAN+rVV10": -0.06, "rev-vdW-DF2": -0.11}, {"member": "Pt_W–O_Se", "note": "Its reservoir is a metal that HSE06 suits poorly.", "HSE06": 1.91, "r²SCAN+rVV10": 1.5, "rev-vdW-DF2": 1.33}], "agreement": {"margin": 0.1, "all methods": {"on_each_member's_sign": {"agree": 22, "disagree": 2}, "on_each_pair's_order": {"agree": 261, "disagree": 3, "too_close_to_tell": 12}}, "r²SCAN+rVV10 against HSE06": {"on_each_member's_sign": {"agree": 22, "disagree": 1, "too_close_to_tell": 1}, "on_each_pair's_order": {"agree": 261, "disagree": 3, "too_close_to_tell": 12}, "mean_difference": -0.584, "mean_absolute_difference_as_percent_of_the_mean_size": 29.3, "mean_absolute_difference_in_changes_between_members_as_percent_of_their_mean_size": 8.1}, "rev-vdW-DF2 against HSE06": {"on_each_member's_sign": {"agree": 22, "disagree": 2}, "on_each_pair's_order": {"agree": 261, "disagree": 1, "too_close_to_tell": 14}, "mean_difference": -0.642, "mean_absolute_difference_as_percent_of_the_mean_size": 32.2, "mean_absolute_difference_in_changes_between_members_as_percent_of_their_mean_size": 11.8}}}, {"quantity": "the (+1/0) level, in eV above the middle of each method's own gap", "methods_and_checks": ["Plane-wave DFT, of single defects or pairs in free-standing monolayers, in cells of 72 to 252 sites at Γ, with no spin–orbit coupling. Each charge's lowest shape and spin was searched for, and charged cells are corrected to a lone defect. HSE06, r²SCAN+rVV10 and rev-vdW-DF2 are relaxed on their own lattices. The screened hybrid, whose exact exchange follows the sheet's screening, is a single point on HSE06's structure. X_Y is X on a site of Y, v a vacancy, ad an adatom and i an interstitial. The levels missed their lab check, by about 15% of the gap against 12 that were measured on substrates, and ordered those no better than chance. HSE06's type of doping was right in 24 of 26 cases. No formation energy was checked against a measurement."], "members": [{"member": "v_W–O_Se", "note": "HSE06's gap is 2.08 eV.", "HSE06": -0.98, "screened hybrid": -0.95, "r²SCAN+rVV10": -0.9}, {"member": "Al_W–O_Se", "note": "HSE06's gap is 2.08 eV.", "HSE06": -1.06, "screened hybrid": -1.03, "r²SCAN+rVV10": -0.98, "rev-vdW-DF2": -0.9}, {"member": "Si_W–O_Se", "note": "HSE06's gap is 2.08 eV.", "HSE06": -0.98, "screened hybrid": -0.94, "r²SCAN+rVV10": -0.9, "rev-vdW-DF2": -0.84}, {"member": "Sc_W–O_Se", "note": "HSE06's gap is 2.08 eV.", "HSE06": -1.12, "screened hybrid": -1.09, "r²SCAN+rVV10": -1.0, "rev-vdW-DF2": -0.99}, {"member": "Ti_W–O_Se", "note": "HSE06's gap is 2.08 eV. The defect overlaps its images, so this value depends on the cell's size. In r²SCAN+rVV10 it moves by -0.15 eV from Γ to the zone's boundary.", "HSE06": -1.18, "screened hybrid": -1.15, "r²SCAN+rVV10": -1.07}, {"member": "V_W–O_Se", "note": "HSE06's gap is 2.08 eV. The defect overlaps its images, so this value depends on the cell's size. In r²SCAN+rVV10 it moves by -0.15 eV from Γ to the zone's boundary. At the charge +1, r²SCAN+rVV10 has another shape or spin than HSE06, and rev-vdW-DF2 starts from that. At the charge +1 the carrier is lower when spread over the cell in r²SCAN+rVV10, where a higher state that holds it is counted.", "HSE06": -1.21, "screened hybrid": -1.2, "r²SCAN+rVV10": -1.17, "rev-vdW-DF2": -1.08}, {"member": "Cr_W–O_Se", "note": "HSE06's gap is 2.08 eV.", "HSE06": -1.23, "screened hybrid": -1.23}, {"member": "Mn_W–O_Se", "note": "HSE06's gap is 2.08 eV.", "HSE06": -1.04, "screened hybrid": -0.87, "r²SCAN+rVV10": -0.76, "rev-vdW-DF2": -0.57}, {"member": "Fe_W–O_Se", "note": "HSE06's gap is 2.08 eV.", "HSE06": -1.02, "r²SCAN+rVV10": -0.71, "rev-vdW-DF2": -0.56}, {"member": "Co_W–O_Se", "note": "HSE06's gap is 2.08 eV. At the charge +1, r²SCAN+rVV10 has another shape or spin than HSE06, and rev-vdW-DF2 starts from that. At the charge 0, r²SCAN+rVV10 has another shape or spin than HSE06, and rev-vdW-DF2 starts from that.", "r²SCAN+rVV10": -0.67, "rev-vdW-DF2": -0.61}, {"member": "Ni_W–O_Se", "note": "HSE06's gap is 2.08 eV.", "HSE06": -0.74, "screened hybrid": -0.72, "r²SCAN+rVV10": -0.7, "rev-vdW-DF2": -0.71}, {"member": "Cu_W–O_Se", "note": "HSE06's gap is 2.08 eV.", "HSE06": -0.82, "screened hybrid": -0.8, "r²SCAN+rVV10": -0.77, "rev-vdW-DF2": -0.74}, {"member": "Zn_W–O_Se", "note": "HSE06's gap is 2.08 eV.", "HSE06": -0.88, "screened hybrid": -0.87, "r²SCAN+rVV10": -0.83, "rev-vdW-DF2": -0.82}, {"member": "Zr_W–O_Se", "note": "HSE06's gap is 2.08 eV. The defect overlaps its images, so this value depends on the cell's size. In r²SCAN+rVV10 it moves by -0.16 eV from Γ to the zone's boundary.", "HSE06": -1.19, "screened hybrid": -1.15, "r²SCAN+rVV10": -1.07}, {"member": "Nb_W–O_Se", "note": "HSE06's gap is 2.08 eV. The defect overlaps its images, so this value depends on the cell's size. At the charge +1 the carrier is lower when spread over the cell in HSE06, where a higher state that holds it is counted.", "HSE06": -1.32, "screened hybrid": -1.27}, {"member": "Mo_W–O_Se", "note": "No such level was found in or near the gap."}, {"member": "Ru_W–O_Se", "note": "HSE06's gap is 2.08 eV. At the charge 0, r²SCAN+rVV10 has another shape or spin than HSE06, and rev-vdW-DF2 starts from that.", "HSE06": -0.54, "screened hybrid": -0.46, "r²SCAN+rVV10": -0.46, "rev-vdW-DF2": -0.52}, {"member": "Pd_W–O_Se", "note": "HSE06's gap is 2.08 eV. At the charge 0, r²SCAN+rVV10 has another shape or spin than HSE06, and rev-vdW-DF2 starts from that.", "HSE06": -0.64, "screened hybrid": -0.62, "r²SCAN+rVV10": -0.61, "rev-vdW-DF2": -0.64}, {"member": "Sn_W–O_Se", "note": "HSE06's gap is 2.08 eV.", "screened hybrid": -0.83, "r²SCAN+rVV10": -0.82, "rev-vdW-DF2": -0.87}, {"member": "Sb_W–O_Se", "note": "HSE06's gap is 2.08 eV.", "HSE06": -0.97, "screened hybrid": -0.94, "r²SCAN+rVV10": -0.89}, {"member": "Hf_W–O_Se", "note": "HSE06's gap is 2.08 eV. The defect overlaps its images, so this value depends on the cell's size. In r²SCAN+rVV10 it moves by -0.15 eV from Γ to the zone's boundary.", "HSE06": -1.18, "screened hybrid": -1.15, "r²SCAN+rVV10": -1.06}, {"member": "Ta_W–O_Se", "note": "HSE06's gap is 2.08 eV. The defect overlaps its images, so this value depends on the cell's size. In r²SCAN+rVV10 it moves by -0.16 eV from Γ to the zone's boundary. At the charge +1 the carrier is lower when spread over the cell in HSE06, where a higher state that holds it is counted.", "HSE06": -1.34, "screened hybrid": -1.29, "r²SCAN+rVV10": -1.14}, {"member": "Re_W–O_Se", "note": "HSE06's gap is 2.08 eV.", "HSE06": 0.02, "screened hybrid": 0.05, "r²SCAN+rVV10": 0.05, "rev-vdW-DF2": 0.08}, {"member": "Pt_W–O_Se", "note": "HSE06's gap is 2.08 eV.", "HSE06": -0.6, "screened hybrid": -0.59, "r²SCAN+rVV10": -0.59, "rev-vdW-DF2": -0.63}]}, {"quantity": "the (0/-1) level, in eV above the middle of each method's own gap", "methods_and_checks": ["Plane-wave DFT, of single defects or pairs in free-standing monolayers, in cells of 72 to 252 sites at Γ, with no spin–orbit coupling. Each charge's lowest shape and spin was searched for, and charged cells are corrected to a lone defect. HSE06, r²SCAN+rVV10 and rev-vdW-DF2 are relaxed on their own lattices. The screened hybrid, whose exact exchange follows the sheet's screening, is a single point on HSE06's structure. X_Y is X on a site of Y, v a vacancy, ad an adatom and i an interstitial. The levels missed their lab check, by about 15% of the gap against 12 that were measured on substrates, and ordered those no better than chance. HSE06's type of doping was right in 24 of 26 cases. No formation energy was checked against a measurement."], "members": [{"member": "v_W–O_Se", "note": "HSE06's gap is 2.08 eV.", "HSE06": -0.02, "r²SCAN+rVV10": 0.02}, {"member": "Al_W–O_Se", "note": "HSE06's gap is 2.08 eV.", "HSE06": 0.02, "screened hybrid": 0.04, "r²SCAN+rVV10": 0.05, "rev-vdW-DF2": -0.03}, {"member": "Si_W–O_Se", "note": "HSE06's gap is 2.08 eV.", "HSE06": -0.03, "rev-vdW-DF2": -0.05}, {"member": "Sc_W–O_Se", "note": "HSE06's gap is 2.08 eV.", "HSE06": -0.17, "screened hybrid": -0.16, "r²SCAN+rVV10": -0.19, "rev-vdW-DF2": -0.23}, {"member": "Ti_W–O_Se", "note": "HSE06's gap is 2.08 eV.", "HSE06": -0.32, "screened hybrid": -0.3, "r²SCAN+rVV10": -0.26, "rev-vdW-DF2": -0.24}, {"member": "V_W–O_Se", "note": "HSE06's gap is 2.08 eV.", "HSE06": -0.29, "screened hybrid": -0.3, "r²SCAN+rVV10": -0.28, "rev-vdW-DF2": -0.33}, {"member": "Cr_W–O_Se", "note": "HSE06's gap is 2.08 eV.", "HSE06": 0.26, "screened hybrid": 0.32, "r²SCAN+rVV10": 0.36, "rev-vdW-DF2": 0.59}, {"member": "Mn_W–O_Se", "note": "HSE06's gap is 2.08 eV.", "HSE06": 0.19, "screened hybrid": 0.26, "r²SCAN+rVV10": 0.34, "rev-vdW-DF2": 0.5}, {"member": "Fe_W–O_Se", "note": "HSE06's gap is 2.08 eV.", "HSE06": 0.08, "screened hybrid": 0.11, "r²SCAN+rVV10": 0.15, "rev-vdW-DF2": 0.43}, {"member": "Co_W–O_Se", "note": "HSE06's gap is 2.08 eV. At the charge 0, r²SCAN+rVV10 has another shape or spin than HSE06, and rev-vdW-DF2 starts from that. At the charge -1, r²SCAN+rVV10 has another shape or spin than HSE06, and rev-vdW-DF2 starts from that.", "HSE06": 0.13, "screened hybrid": 0.2, "r²SCAN+rVV10": 0.31}, {"member": "Ni_W–O_Se", "note": "HSE06's gap is 2.08 eV.", "HSE06": 0.11, "screened hybrid": 0.2, "r²SCAN+rVV10": 0.24, "rev-vdW-DF2": 0.32}, {"member": "Cu_W–O_Se", "note": "HSE06's gap is 2.08 eV.", "HSE06": 0.1, "screened hybrid": 0.14, "r²SCAN+rVV10": 0.14, "rev-vdW-DF2": 0.12}, {"member": "Zn_W–O_Se", "note": "HSE06's gap is 2.08 eV.", "HSE06": 0.03, "screened hybrid": 0.05, "r²SCAN+rVV10": 0.07, "rev-vdW-DF2": 0.08}, {"member": "Zr_W–O_Se", "note": "HSE06's gap is 2.08 eV.", "HSE06": -0.35, "screened hybrid": -0.32, "r²SCAN+rVV10": -0.3, "rev-vdW-DF2": -0.28}, {"member": "Nb_W–O_Se", "note": "HSE06's gap is 2.08 eV. In rev-vdW-DF2 and r²SCAN+rVV10 with spin–orbit coupling a carrier spreads over the cell, unlike in HSE06.", "HSE06": -0.46, "screened hybrid": -0.43}, {"member": "Mo_W–O_Se", "note": "HSE06's gap is 2.08 eV.", "HSE06": 1.14, "screened hybrid": 1.17}, {"member": "Ru_W–O_Se", "note": "HSE06's gap is 2.08 eV. At the charge 0, r²SCAN+rVV10 has another shape or spin than HSE06, and rev-vdW-DF2 starts from that.", "HSE06": 0.62, "screened hybrid": 0.61, "r²SCAN+rVV10": 0.62, "rev-vdW-DF2": 0.64}, {"member": "Pd_W–O_Se", "note": "HSE06's gap is 2.08 eV. At the charge 0, r²SCAN+rVV10 has another shape or spin than HSE06, and rev-vdW-DF2 starts from that.", "HSE06": 0.33, "screened hybrid": 0.35, "r²SCAN+rVV10": 0.33, "rev-vdW-DF2": 0.34}, {"member": "Sn_W–O_Se", "note": "HSE06's gap is 2.08 eV.", "HSE06": 0.02, "screened hybrid": 0.03, "r²SCAN+rVV10": 0.03}, {"member": "Sb_W–O_Se", "note": "HSE06's gap is 2.08 eV.", "screened hybrid": 0.03, "r²SCAN+rVV10": 0.03, "rev-vdW-DF2": -0.03}, {"member": "Hf_W–O_Se", "note": "HSE06's gap is 2.08 eV.", "HSE06": -0.33, "screened hybrid": -0.3, "r²SCAN+rVV10": -0.29, "rev-vdW-DF2": -0.26}, {"member": "Ta_W–O_Se", "note": "HSE06's gap is 2.08 eV. In r²SCAN+rVV10 with spin–orbit coupling a carrier spreads over the cell, unlike in HSE06.", "HSE06": -0.44, "screened hybrid": -0.4, "r²SCAN+rVV10": -0.36, "rev-vdW-DF2": -0.37}, {"member": "Re_W–O_Se", "note": "HSE06's gap is 2.08 eV.", "HSE06": 0.94, "screened hybrid": 0.98, "r²SCAN+rVV10": 0.93, "rev-vdW-DF2": 0.84}, {"member": "Pt_W–O_Se", "note": "HSE06's gap is 2.08 eV.", "HSE06": 0.36, "screened hybrid": 0.39, "rev-vdW-DF2": 0.39}]}]}